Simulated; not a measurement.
{"formula": "Li5Cu(PO4)2", "space_group": "Pm", "property": "Bader charges", "method": {"name": "r²SCAN, with Bader's analysis of the density", "program": "our DFT code", "known_error": "In our tests on over 100 crystals, our DFT code's and VASP's mean charges of an element differed by 0.01 e in the median, and by about 0.3 e at most, in perchlorates, where our DFT code's match a calculation with all the electrons."}, "notes": ["Sites are numbered by element in the order of the structure's list, and are given only where an element's atoms differ by 0.05 e or more.", "A Bader charge is not an oxidation state: in a salt it's usually smaller, and in an alloy it also counts how the atoms share the space.", "Our own script averages the atoms' charges, and gives any maximum of the density on a bond between two like atoms of a non-metal or metalloid to those atoms.", "The remaining notes are on the crystal's structure and ground state.", "r²SCAN binds monovalent Cu in oxides too weakly against divalent Cu and the metal, by about 0.1 eV for each Cu atom in our test against measurement. So it makes Cu₂O unstable against CuO and Cu, though the real one is stable.", "r²SCAN puts Cu's and Ag's filled d levels too high, so such a compound's gap is typically 0.8 to 1.5 eV too narrow, and can close."], "values": {"mean_charges_e": {"Li": 0.9, "Cu": 0.7, "P": 3.86, "O": -1.62}, "charges_of_unlike_sites_e": {"O1": -1.64, "O2": -1.64, "O3": -1.6, "O4": -1.61, "O5": -1.64, "O6": -1.58}, "mean_basin_volumes_Å3": {"Li": 3.0, "Cu": 13.3, "P": 2.8, "O": 15.4}}, "structure": {"cell": {"a": 4.913, "b": 6.146, "c": 5.217, "beta": 90.25}, "sites": [["Li", "1a", 0, 0, 0], ["Li", "2c", -0.0008, 0.2538, 0.4857], ["Li", "2c", 0.4965, 0.2503, 0.8344], ["Cu", "1b", 0.4977, 0.5, 0.3507], ["P", "1a", 0.4921, 0, 0.3327], ["P", "1b", 0.9918, 0.5, 0.9783], ["O", "1a", 0.1784, 0, 0.3397], ["O", "1a", 0.594, 0, 0.0538], ["O", "1b", 0.0785, 0.5, 0.2643], ["O", "1b", 0.6784, 0.5, 0.9617], ["O", "2c", 0.1012, 0.2925, 0.8457], ["O", "2c", 0.6034, 0.2016, 0.4781]], "relaxed_in": "r²SCAN", "starting_structure": "a calculated one from the Materials Project"}, "ground_state": {"method": "r²SCAN", "program": "our DFT code", "energy_above_hull_meV_per_atom": 29, "magnetic_order": "none"}, "run_times": {"this_property": ["Our DFT code, r²SCAN single point with Bader charges (16 atoms, 240 k-points): 7 s on 16 vCPUs (AMD EPYC)."]}}